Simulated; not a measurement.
{"formula": "ScCo2Ga3", "space_group": "Cmcm", "property": "plasma frequency and Fermi velocity", "method": {"name": "r²SCAN", "program": "The DFT code and BoltzTraP2 26.3.1", "known_error": "In our tests on 28 metals, its plasma frequencies missed the measured ones by 13% in the median and were mostly too high, most of all in the magnets Fe and FeSn, at 1.7 and 2.6 times the measured."}, "notes": ["BoltzTraP2 interpolated the bands from 215 irreducible k-points. The sums over the Fermi surface are at 300 K, without spin–orbit coupling. The plasma frequency is Drude's, unscreened. All electrons are taken to have one mean free path λ, which isn't calculated. Correlations that make electrons heavier are left out.", "These are the figures of the magnetic order that is given, and can change much with that order.", "The remaining notes are on the crystal's structure and ground state.", "r²SCAN puts the magnetic metals Cr, Fe and Co too low in energy beside many of their compounds, so one that has been made can seem unstable, most of all where that element is among its competing phases."], "caution": "The crystal's structure or ground state is in some doubt; see the notes after the results.", "structure": {"cell": {"a": 8.69, "b": 7.69, "c": 5.248}, "sites": [["Sc", "4c", 0, 0.1212, 0.25], ["Co", "8e", 0.2707, 0, 0], ["Ga", "4c", 0, 0.4971, 0.25], ["Ga", "8g", 0.1712, 0.773, 0.25]], "relaxed_in": "r²SCAN", "starting_structure": "a calculated one from the Alexandria database"}, "values": {"plasma_frequency_eV": 3.05, "rms_fermi_velocity_1e5_m_per_s": 3.28, "resistivity_times_mean_free_path_1e-16_ohm_m2": 18.4, "lowest_plasma_frequency_eV": 2.89, "highest_plasma_frequency_eV": 3.29, "resistivity_times_mean_free_path_along_best_axis_1e-16_ohm_m2": 15.6, "resistivity_times_mean_free_path_along_worst_axis_1e-16_ohm_m2": 21.1}, "ground_state": {"method": "r²SCAN", "program": "dft", "energy_above_hull_meV_per_atom": 75, "magnetic_order": "antiferromagnetic"}, "notes_on_the_results": {"notes": ["The plasma frequency is 3.29 eV along b, 2.96 along a and 2.89 along c, with a root mean square of 3.05. On their own k-mesh, these sums have 0.48 states per eV and atom at the Fermi level.", "The resistivity times λ is 15.6 × 10⁻¹⁶ Ω m² along b, 19.4 along c and 21.1 along a, with a harmonic mean of 18.4.", "The remaining notes are on the crystal's structure and ground state.", "DFT often gives a metal weak moments that the real one lacks, so this one's may not be real."]}, "run_times": {"this_property": ["r²SCAN single point with band energies, 3 runs (12 atoms, 490 k-points, spin-polarised): from 36 s (bands at 80 k-points) to 71 s (bands at 320 k-points) on 16 vCPUs (AMD EPYC), summing to 2.6 min.", "BoltzTraP2, band interpolation and Boltzmann transport, 2 runs (12 atoms, 12 bands): 5 s (215 irreducible k-points) and 6 s (80 irreducible k-points) on 4 vCPUs (AMD EPYC).", "Together these used 43 vCPU-minutes."]}}